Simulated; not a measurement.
{"formula": "TiIr2", "space_group": "C2/m", "property": "Mössbauer parameters", "of": {"nucleus": "193Ir"}, "method": {"name": "r²SCAN", "program": "dft", "known_error": "These runs use's own PAW data, which differ from the ground state's."}, "notes": ["Spin–orbit coupling is left out, which can move the gradients at and beside Ir. In our tests it moved some heavy elements' by next to nothing, and Bi's in Bi₂Se₃ by over half.", "Where the asymmetry is near 1, the signs and Vzz's axis say little."], "caution": "The crystal's structure or ground state is in some doubt; see the notes after the results.", "values": {"sites": {"Ir1": {"isomer_shift_mm_per_s": 0.9, "quadrupole_splitting_mm_per_s": 2.28, "Vzz_1e21_V_per_m2": 14.8, "asymmetry": 0.09, "Vzz_axis": "at 48° to its shortest bond (to Ti)"}, "Ir2": {"isomer_shift_mm_per_s": 0.84, "quadrupole_splitting_mm_per_s": 2.17, "Vzz_1e21_V_per_m2": 12.3, "asymmetry": 0.98}, "Ir3": {"isomer_shift_mm_per_s": 0.77, "quadrupole_splitting_mm_per_s": 1.35, "Vzz_1e21_V_per_m2": 8.75, "asymmetry": 0.03, "Vzz_axis": "at 63° to its shortest bond (to Ti)"}}, "mean_isomer_shift_mm_per_s": 0.82}, "structure": {"cell": {"a": 8.587, "b": 3.896, "c": 5.409, "beta": 105.49}, "sites": [["Ti", "4i", 0.3505, 0, 0.1824], ["Ir", "2a", 0, 0, 0], ["Ir", "2c", 0, 0, 0.5], ["Ir", "4i", 0.3246, 0, 0.6719]], "relaxed_in": "r²SCAN", "starting_structure": "a calculated one from the Alexandria database"}, "ground_state": {"method": "r²SCAN", "program": "dft", "energy_above_hull_meV_per_atom": 42, "magnetic_order": "none"}, "notes_on_the_results": {"notes": ["The parameters are for atoms at rest. Velocities are for the γ ray of 73 keV. The splitting has the sign of eQVzz, for the ground level's tabulated quadrupole moment Q of +751 mb (Stone, IAEA, INDC(NDS)-0833, 2021). A site's number counts its element's sites in the structure's order.", "At Ir2 the asymmetry is so near 1 that the quadrupole splitting and Vzz have no sign.", "By Löwdin's projections in the DFT code, Ir1's d orbitals hold 7.97 electrons, and dxy + dx²−y² − (dxz + dyz)/2 − dz² is −0.09, with z along the axis of Vzz; Ir2's d orbitals hold 7.90 electrons, and dxy + dx²−y² − (dxz + dyz)/2 − dz² is +0.01, with z along the axis of Vzz; Ir3's d orbitals hold 7.96 electrons, and dxy + dx²−y² − (dxz + dyz)/2 − dz² is −0.03, with z along the axis of Vzz. These counts move charge from anions to cations, so they compare only between sites with like neighbours, and to about 0.03 electron. A positive imbalance makes Vzz more positive, but uneven p orbitals, which aren't counted, often outweigh it.", "The isomer shift is against Ir metal, from the density at the nucleus by a straight line that is fitted to the measured shifts of 7 sites. So few sites make the known error itself unsure, and five of them are complex ions, which we calculated in salts of our own choice.", "The remaining notes are on the crystal's structure and ground state.", "Another structure of this formula, one built by analogy with a form of TaIr₂, in space group Cmmm, lies 41 meV per atom below the crystal."]}, "run_times": {"this_property": ["r²SCAN single point with electric field gradients (6 atoms, 4,500 k-points): 50 s on 16 vCPUs (Intel Xeon).", "r²SCAN single point with electric field gradients on a coarser k-mesh as a check (6 atoms, 2,160 k-points): 48 s on 4 vCPUs (Intel Xeon).", "r²SCAN single point (6 atoms, 972 k-points): 29 s on 4 vCPUs (AMD EPYC).", "Together these used 18 vCPU-minutes."]}}